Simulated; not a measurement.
{"formula": "BiAlO3", "space_group": "R3c", "property": "band gap's change with temperature", "method": {"name": "the non-adiabatic theory of Allen, Heine and Cardona, with r²SCAN's electrons and harmonic phonons from displaced atoms in a supercell, and a learned potential's thermal expansion", "program": "VASP 6.6.1, with our DFT code for the Born charges, the electronic permittivity and the expansion's effect on the gap; UPET 0.3.1 for the learned potentials; phonopy 4.13.0 to test the phonons; and our own scripts for the force constants, the longest polar waves, Fröhlich's estimate and the expansion", "known_error": "In our tests on tetrahedral group IV, III–V and II–VI semiconductors, 12 slopes near 300 K were typically 12% off measurement, mostly too gentle, and 15 zero-point shifts 40% off (most against the values in Miglio et al., arXiv:2011.12765), mostly too large in size, but other crystals may err far more: in LiH the method missed nearly all of the gap's measured fall from 0 to 300 K."}, "notes": ["Each shift, and each change of the cell, is from the static crystal, whose atoms are at rest. A band edge's shift is positive upward in energy. The edges' wave vectors are the ground state's, and a real or warm crystal may order its valleys otherwise. Excitons, spin–orbit coupling and the phonons' anharmonicity are left out.", "The thermal expansion is by the quasi-harmonic approximation to first order, in the learned potential PET-OMAD, on a structure that the potential relaxed and DFT didn't. Its strains are put on the cell that is given, and DFT gives their effect on the gap.", "Such potentials' expansions are typically 10 to 20% off measurement, and sometimes far more, and they often err on which axis expands more.", "The phonons were calculated in one supercell, of 80 atoms and with one wave vector for its electrons, and interpolated to a mesh of 14×14×14, with a correction for longer polar waves.", "A broadening of the levels by 20 meV leaves the polar phonons' part of the slope unsure by about 20%, and usually too steep.", "The interpolation has the atoms' dipoles but not their quadrupoles, which overstates the piezoelectric coupling to sound, and can steepen the gap's fall by a few hundredths of a meV/K.", "With Bi, spin–orbit coupling can change an edge and its shift.", "Fröhlich's binding, αħω, is what the field of the polar phonons alone would give a carrier at its band edge, and is only for comparison. Its mass is the square of the mean of √m over directions and over the edge's bands, a polar phonon's energy from the edge.", "A band edge's k is in the reciprocal vectors of the cell that is given.", "The gap at 300 K is the ground state's gap without spin–orbit coupling plus the shift, so it has that gap's error.", "The remaining notes are on the crystal's structure and ground state.", "The measured crystal that matches it was made under high pressure, and may be only metastable at normal pressure.", "A real form can lie above another if it is made at high pressure or temperature. DFT can also misrank two forms, as r²SCAN puts rutile above anatase, and hcp Co above bcc.", "With spin–orbit coupling a gap in r²SCAN is usually too narrow, so it needn't be nearer the real one than the gap without."], "caution": "Some of these results are doubtful; see the notes after them.", "structure": {"cell": {"a": 5.373, "c": 13.358}, "sites": [["Bi", "6a", 0, 0, 0], ["Al", "6a", 0, 0, 0.2241], ["O", "18b", 0.1352, 0.3445, 0.295]], "relaxed_in": "r²SCAN", "starting_structure": "a measured one from the Crystallography Open Database"}, "values": {"slope_at_300_K_meV_per_K": -0.64, "zero_point_shift_meV": -376, "shift_at_300_K_meV": -490, "change_from_0_to_300_K_meV": -114, "band_gap_at_300_K_in_r²SCAN_eV": 2.96, "by_vibrations_at_a_fixed_lattice": {"slope_at_300_K_meV_per_K": -0.67, "zero_point_shift_meV": -388, "shift_at_300_K_meV": -507}, "by_thermal_expansion": {"slope_at_300_K_meV_per_K": 0.03, "zero_point_shift_meV": 12, "shift_at_300_K_meV": 17}, "valence_edge_at_a_fixed_lattice": {"at": "a point near k = (0, 0.3, 0.97)", "slope_at_300_K_meV_per_K": 0.5, "zero_point_shift_meV": 245, "shift_at_300_K_meV": 340}, "conduction_edge_at_a_fixed_lattice": {"at": "the zone-boundary point k = (0, 0.5, 1)", "slope_at_300_K_meV_per_K": -0.17, "zero_point_shift_meV": -142, "shift_at_300_K_meV": -166}, "frohlich_coupling": {"hole": 3.7, "electron": 1.6}, "frohlich_binding_meV": {"hole": 227, "electron": 96}, "frohlich_mass_m_e": {"hole": 2.2, "electron": 0.39}, "mean_electronic_permittivity": 5.4, "mean_static_permittivity": 48.3, "mean_polar_phonon_meV": 61, "mean_phonon_meV": 45, "rms_displacement_along_one_axis_pm": {"O": {"0 K": 5.5, "300 K": 7.7}, "Al": {"0 K": 4.3, "300 K": 6.4}, "Bi": {"0 K": 3.2, "300 K": 7.8}}, "volume_change_in_a_learned_potential_percent": {"0 K": 0.7, "300 K": 1.02}, "axes_change_at_300_K_in_a_learned_potential_percent": {"a": 0.39, "c": 0.24}}, "measured": ["Measured: static permittivity 94.2 (rhombohedral, ceramic, 298 K)."], "ground_state": {"method": "r²SCAN", "program": "our DFT code", "energy_above_hull_meV_per_atom": 53, "band_gap_eV": 3.45, "band_gap_with_spin_orbit_eV": 3.02, "magnetic_order": "none"}, "notes_on_the_results": {"notes": ["Relaxed again for the vibrations, in the same cell, the atoms move by up to 0.01 Å.", "A second learned potential, PET-MAD, gives its own expansion, likewise of a structure that it relaxed, which moves the gap by +9 meV at 0 K and +18 meV at 300 K, with a slope of +0.048 meV/K.", "Halving that mesh moves the shifts at 0 and 300 K by 51 and 56 meV, and the slope by 0.03 meV/K.", "The conduction edge's shift was taken 0.12 Å⁻¹ from it, at the nearest point that the sums' meshes hold, which makes it less sure.", "In VASP's runs for the vibrations, the gap between the wave vectors of the ground state's edges is 3.39 eV before any shift.", "The remaining notes are on the crystal's structure and ground state.", "Another structure of this formula, one built by analogy with a form of BiGaO₃, in space group Pcca, lies 7 meV per atom below the crystal.", "Without spin–orbit coupling, a wide gap in r²SCAN of an oxide of Bi is typically within about 10% of the measured edge of absorption."]}, "run_times": {"this_property": ["Our DFT code, r²SCAN single point, 8 runs (10 atoms): from 5 s (108 k-points) to 11 s (7×7×7 k-mesh) on 4 vCPUs (AMD EPYC), summing to 76 s.", "Our DFT code, r²SCAN DFPT permittivity and Born charges with their ground state (10 atoms, 108 k-points, further k-points of its own for the field's response): 11 s on 4 vCPUs (AMD EPYC).", "The learned potential PET-OMAD, relaxation, and quasi-harmonic phonons in supercells (10-atom unit cell): 60 s on 4 vCPUs (AMD EPYC).", "Our DFT code, r²SCAN single point with band energies, 7 runs (10 atoms, 108 k-points, bands at 42 k-points): 8 to 9 s each on 4 vCPUs (AMD EPYC), summing to 62 s.", "The learned potential PET-MAD, relaxation, and quasi-harmonic phonons in supercells (10-atom unit cell): 99 s on 4 vCPUs (AMD EPYC)."]}}